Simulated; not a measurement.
{"formula": "Cd(H2PO4)2·2H2O", "space_group": "P2_1/c", "property": "spin–orbit splittings at the band edges", "method": {"name": "r²SCAN with spin–orbit coupling", "program": "dft", "known_error": "In our tests on 11 semiconductors with no atom heavier than tellurium, r²SCAN's split-off energies were typically 5% under the measured ones (in Carrier and Wei, arXiv:cond-mat/0403409), while its gaps are usually too narrow, and its spin splittings have had only one test against measurement (Sakano et al., arXiv:1205.3005)."}, "notes": ["The bands, and so the gap, were made self-consistent with spin–orbit coupling, with no atom moved.", "The crystal has an inversion, which with time reversal keeps every level twofold, so no band's spins are split.", "The remaining notes are on the crystal's structure and ground state.", "The gap in r²SCAN+rVV10 is typically 20 to 30% too narrow, by our tests."], "structure": {"cell": {"a": 5.278, "b": 10.446, "c": 8.82, "beta": 125.3}, "sites": [["Cd", "2a", 0, 0, 0], ["H", "4e", 0.1315, 0.2272, 0.5193], ["H", "4e", 0.3702, 0.5792, 0.31], ["H", "4e", 0.3799, 0.0449, 0.7125], ["H", "4e", 0.4272, 0.6058, 0.0808], ["P", "4e", 0.0847, 0.7175, 0.8304], ["O", "4e", 0.043, 0.1765, 0.866], ["O", "4e", 0.1491, 0.6403, 0.3646], ["O", "4e", 0.1587, 0.1784, 0.6278], ["O", "4e", 0.3852, 0.6363, 0.9609], ["O", "4e", 0.5141, 0.0378, 0.2351]], "relaxed_in": "r²SCAN+rVV10", "starting_structure": "a calculated one from the Materials Project"}, "values": {"r²SCAN_gap_without_the_coupling_eV": 5.2, "r²SCAN_gap_with_the_coupling_eV": 5.2, "valence_top_at": "Γ", "conduction_bottom_at": "Γ", "valence_spin_splitting_meV": 0, "valence_spin_splitting_coefficient_α_eV_Å": 0, "conduction_spin_splitting_meV": 0, "conduction_spin_splitting_coefficient_α_eV_Å": 0}, "ground_state": {"method": "r²SCAN+rVV10", "program": "dft", "energy_above_hull_meV_per_atom": 0, "magnetic_order": "none"}, "notes_on_the_results": {"notes": ["Without the coupling, neither edge is a threefold level that lies clear of the other bands, so no split-off energy is given."]}, "run_times": {"this_property": ["r²SCAN single point, 2 runs (42 atoms): 8 s (36 k-points) and 13 s (108 k-points) on 16 vCPUs (AMD EPYC).", "r²SCAN single point with band energies, 2 runs (42 atoms, 36 k-points): 10 s (bands at 12 k-points) and 21 s (bands at 76 k-points) on 16 vCPUs (AMD EPYC).", "r²SCAN+SOC single point with band energies (42 atoms, 36 k-points, with a search for the band edges over many further k-points): 31 s on 16 vCPUs (AMD EPYC).", "Together these used 22 vCPU-minutes."]}}